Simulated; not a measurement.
{"formula": "In3AsSe6", "space_group": "P-1", "property": "point defect", "of": {"defect": "interstitial H"}, "method": {"name": "DD-RSH-CAM supercell at one k-point, with the atoms held where r²SCAN+rVV10 left them after a search in PBEsol, and corrected for its size", "program": "VASP 6.6.1, with our DFT code for the band gap and the permittivities, and pydefect 0.10.1 for the correction", "known_error": "Hydrogen's levels were 0.13 eV from measured ones on average in eight semiconductors."}, "notes": ["Charges from +1 to −1 were calculated, in a supercell of 60 atoms whose images lie 12.1 Å apart. There, at one mean-value k-point, away from Γ, VASP relaxed eleven defect structures with PBEsol, and then, with r²SCAN+rVV10, the best at each charge that the defect held. A relaxation stops, often at its first step in the second functional, once it is predicted to gain under 4 meV more in the first or 8 meV in the second, and that gain is counted. One that runs out of steps may have up to 50 meV left. The size correction (after Kumagai and Oba) uses a static permittivity of 13.2 to 18.9 by axis.", "Only its likeliest places were calculated, so a lower one may have been missed. Only the nearest neighbours are listed, so longer bonds may be left out."], "caution": "The crystal's structure or ground state is in some doubt; see the notes after the results.", "structure": {"cell": {"a": 4.043, "b": 11.41, "c": 12.851, "alpha": 108.5, "beta": 92.4, "gamma": 102.27}, "sites": [["In", "2i", 0.0411, 0.1721, 0.1185], ["In", "2i", 0.2369, 0.6769, 0.2775], ["In", "2i", 0.347, 0.6409, 0.6429], ["As", "2i", 0.1261, 0.0899, 0.7663], ["Se", "2i", 0.0459, 0.192, 0.3383], ["Se", "2i", 0.2651, 0.5461, 0.4054], ["Se", "2i", 0.2572, 0.9506, 0.0939], ["Se", "2i", 0.2898, 0.3358, 0.8579], ["Se", "2i", 0.2704, 0.9144, 0.3806], ["Se", "2i", 0.3694, 0.6657, 0.8599]], "relaxed_in": "r²SCAN+rVV10", "starting_structure": "a calculated one from the Alexandria database"}, "values": {"host_band_gap_eV": 1.59, "stable_charges": [1, -1], "transition_levels": [{"charges": "+1/-1", "above_valence_band_eV": 1.37, "below_conduction_band_eV": 0.22}]}, "ground_state": {"method": "r²SCAN+rVV10", "program": "our DFT code", "energy_above_hull_meV_per_atom": 35, "magnetic_order": "none"}, "notes_on_the_results": {"notes": ["VASP then ran DD-RSH-CAM on three of the defect's structures and on the perfect cell, with the atoms held. Those are the states that were stable in r²SCAN or might become so, and the hybrid hasn't tested any other charge. The valence-band top is the perfect cell's highest level, moved by r²SCAN's step from its k-point to the true top, and the gap of 1.6 eV is DD-RSH-CAM's by our DFT code. DD-RSH-CAM's share of exact exchange falls from 100% at short range to 12% at long range, which is the inverse of the crystal's electronic permittivity, and is half way between at 0.4 Å.", "As the Fermi level rises through the gap, the defect's charge goes from +1 to −1. (+1/−1) lies 1.37 eV above the valence-band top and 0.22 eV below the conduction-band bottom. It takes more than one electron at once (negative U), and there the charge 0 lies 0.21 eV higher by a hydrogen-like estimate.", "Counting from the valence-band top, the study from r²SCAN+rVV10's energies, in HSE06's gap of 1.4 eV, has (+1/−1) at 1.15 eV. That puts (+1/−1) 0.26 eV below HSE06's conduction-band bottom.", "At a charge of +1, it has 1 Se at 1.51 Å. At a charge of −1, it has 1 As at 1.53 Å, and one Se atom has moved 1.2 Å away from it.", "The remaining notes are on the crystal's structure and ground state.", "The crystal's relaxation moved far from the starting structure.", "The crystal's strongest bonds, judged by their lengths, formed layers before its relaxation, and now form a three-dimensional network.", "At its size, the gap in r²SCAN+rVV10 is typically 20 to 40% too narrow, by our tests, and can be under half the real one."]}, "run_times": {"this_property": ["Our DFT code, r²SCAN DFPT permittivity and Born charges with their ground state (20 atoms, 32 k-points, further k-points of its own for the field's response): 2.3 min on 16 vCPUs (AMD EPYC).", "Our DFT code, RPA@r²SCAN dielectric matrix at one q-point with its ground state (20 atoms, 2 k-points, 2,276 empty bands, 100 eV screening cutoff): 2.1 min on 16 vCPUs (AMD EPYC).", "Our DFT code, DD-RSH-CAM single point (20 atoms, 24 k-points): 12 min on 32 vCPUs (Intel Xeon).", "Our DFT code, DD-RSH-CAM's screened stand-in single point with band energies (20 atoms, 24 k-points, bands at 6 k-points): 6.3 min on 32 vCPUs (AMD EPYC).", "Our DFT code, r²SCAN single point, 2 runs (20 atoms): 23 s (20 k-points) and 40 s (90 k-points) on 4 vCPUs.", "Our DFT code, r²SCAN single point with band energies, 3 runs (20 atoms, 20 k-points): from 16 s (bands at 30 k-points) to 25 s (bands at 75 k-points) on 16 vCPUs, summing to 66 s.", "Our DFT code, r²SCAN single point with band energies, 2 runs (20 atoms): 33 s (48 k-points, bands at 4 k-points) and 1.9 min (20 k-points, bands at 61 k-points) on 4 vCPUs.", "Our DFT code, HSE06 single point with band energies (20 atoms, 24 k-points, bands at 6 k-points): 3.7 min on 32 vCPUs (AMD EPYC).", "Our DFT code, r²SCAN DFPT Γ-point phonons, permittivity and Born charges with their ground state (20 atoms, 32 k-points, further k-points of its own for the field's response): 5.3 min on 16 vCPUs (Intel Xeon).", "pydefect, finite-size charge corrections, 15 runs: 2 to 3 s each on 4 vCPUs (Intel Xeon), summing to 32 s.", "Its runs, timed or not, include those on the perfect crystal, and the semilocal search for the defect's structures."]}}